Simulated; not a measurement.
{"formula": "Lu2Sn2O7", "space_group": "Fd-3m", "property": "point defect", "of": {"defect": "Lu on Sn's site"}, "method": {"name": "HSE06 supercell at one k-point, with the atoms held where r²SCAN left them after a search in PBEsol, and corrected for its size", "program": "VASP 6.6.1, with our DFT code for the band gap and the permittivities, and pydefect 0.10.1 for the correction", "known_error": "This sort of defect wasn't checked systematically, but donors' levels deeper than 0.1 eV were 0.3 eV from measured ones on average, and anion vacancies' 0.5 eV; it binds localised holes less deeply than our study in r²SCAN, by up to 2 eV in the widest gaps."}, "notes": ["This Lu has no valence electron left to give once the defect's charge is −1, so at +1 the further holes are on the host's atoms. Only the nearest neighbours are listed, so longer bonds may be left out.", "The remaining notes are on the crystal's structure and ground state.", "The gap in r²SCAN is typically 20 to 30% too narrow, by our tests."], "caution": "Some of these results are doubtful; see the notes after them.", "values": {"host_band_gap_eV": 4.42, "stable_charges": null, "transition_levels": [{"charges": "+1/-1", "above_valence_band_eV": null, "below_conduction_band_eV": null}]}, "structure": {"origin_choice": 2, "cell": {"a": 10.3}, "sites": [["Lu", "16c", 0, 0, 0], ["Sn", "16d", 0.5, 0.5, 0.5], ["O", "8a", 0.125, 0.125, 0.125], ["O", "48f", 0.4098, 0.125, 0.125]], "relaxed_in": "r²SCAN", "starting_structure": "a calculated one from the Materials Project"}, "ground_state": {"method": "r²SCAN", "program": "our DFT code", "energy_above_hull_meV_per_atom": 0, "magnetic_order": "none"}, "notes_on_the_results": {"notes": ["Charges from +3 to −1 were calculated, in a supercell of 88 atoms whose images lie 10.3 Å apart. There, at one mean-value k-point, away from Γ, VASP relaxed 17 defect structures with PBEsol, and then, with r²SCAN, the best at each charge that the defect held. A relaxation stops, often at its first step in the second functional, once it is predicted to gain under 4 meV more in the first or 8 meV in the second, and that gain is counted. One that runs out of steps may have up to 50 meV left. The size correction (after Kumagai and Oba) uses a static permittivity of 21.", "VASP then ran HSE06 on four of the defect's structures and on the perfect cell, with the atoms held. Those are the states that were stable in r²SCAN or might become so, and the hybrid hasn't tested any other charge. The valence-band top is the perfect cell's highest level, moved by r²SCAN's step from its k-point to the true top, and the gap of 4.4 eV is HSE06's by our DFT code. These values leave out spin–orbit coupling, which narrows the ground state's gap by 0.02 eV.", "The study in r²SCAN has these doubts. At a charge of 0 the hole settles on Lu, whose 4f levels r²SCAN puts too high, so that charge's energy and levels aren't settled. The hybrid ran only on its structures, so a level beside a charge of 0 isn't settled here either.", "As the Fermi level rises through the gap, the defect's charge seems to go from +1 to −1. (+1/−1) isn't settled: at a charge of 0, the study in r²SCAN, with self-interaction taken out, traps its hole, and the hybrid binds it less than that study does, and by under 0.6 eV if at all, on a structure from that study. Whatever that state's energy, the charges +1 and −1 cross 0.60 eV above the valence-band top and 3.82 eV below the conduction-band bottom, so the acceptor level is at least that deep. The charge of +1 may not be stable at all, since the state at a charge of 0 may lie lower.", "Counting from the valence-band top, the study from r²SCAN's energies, in the same gap, has (0/−1) at 1.21 eV. That study's energy at a charge of 0 isn't plain r²SCAN's, whose self-interaction tends to spread a carrier. The trapped hole's energy is taken from its orbital, as calculated in the same structure without that carrier. Not all of that study's levels are settled.", "At a charge of −1, it has 6 O at 2.16 Å, where Sn had 6 O at 2.04 Å. At a charge of +1, it has 6 O at 2.07 to 2.22 Å, where Sn had 6 O at 2.04 Å, and lies 0.3 Å off the site, and two O have formed a bond of 1.56 Å.", "At a charge of +1, HSE06 leaves a force of 1.0 eV/Å, net of any in the perfect cell, on an atom, so that state might gain up to some tenths of an eV by relaxing. With self-interaction taken out, the study in r²SCAN traps a hole 1.21 eV from the valence-band top, at a charge of 0. Methods can differ by half an eV or more on such a carrier, even on one structure.", "These further numbers aren't settled. A state at a charge of 0 isn't counted, since a carrier is bound less than in r²SCAN with its self-interaction taken out. If it is counted, then by HSE06's own states, at +1, 0 and −1, the metastable (0/−1) lies 0.37 eV above the valence-band top.", "No starting structure put a second hole into the first one's distortion, so a state with two may lie lower than any here, which would deepen its level or add one.", "HSE06 often makes so wide a gap too narrow, by a few tenths of an eV or, in the widest, by over 2 eV, so levels may lie further from one edge or both than is given, and one just inside the true gap may be missed."]}, "run_times": {"this_property": ["Our DFT code, r²SCAN single point (22 atoms, 4×4×4 k-mesh): 11 s on 4 vCPUs (AMD EPYC).", "Our DFT code, HSE06 single point (22 atoms, 3×3×3 k-mesh): 21 s on 16 vCPUs (AMD EPYC).", "Our DFT code, r²SCAN single point with band energies (22 atoms, 4×4×4 k-mesh, bands at 4 k-points): 11 s on 4 vCPUs (AMD EPYC).", "Our DFT code, r²SCAN DFPT Γ-point phonons, permittivity and Born charges with their ground state (22 atoms, 4×4×4 k-mesh, further k-points of its own for the field's response): 65 s on 16 vCPUs (AMD EPYC).", "pydefect, finite-size charge corrections, 26 runs: 2 to 6 s each on 4 vCPUs, summing to 74 s.", "Its runs, timed or not, include those on the perfect crystal, and the semilocal search for the defect's structures."]}}